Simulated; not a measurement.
{"formula": "LiTiF5", "space_group": "Immm", "property": "effective masses", "method": {"name": "r²SCAN without spin–orbit coupling or phonons, as the bare bands' conductivity masses, averaged over each edge's carriers at 300 K", "program": "The DFT code and BoltzTraP2 26.3.1"}, "notes": ["A carrier's mass is the harmonic mean over directions.", "The distance to the next band is the least at one k-point, among the states within 0.1 eV of the edge.", "Coordinates of k are in the reciprocal axes of the conventional cell.", "The remaining notes are on the crystal's structure and ground state.", "The gap of a halide in r²SCAN is typically 25 to 35% too narrow, by our tests."], "caution": "Some of these results are doubtful; see the notes after them.", "values": {"electron_mass_mₑ": 3.8, "electron_masses_by_direction_mₑ": {"along a": 1.6, "along b": 11, "along c": 16}, "electron_density_of_states_mass_mₑ": 7.8, "effective_density_of_conduction_states_at_300_K_per_cm3": 5.4e+20, "conduction_bottom_at": "zone-boundary point k = (0, 0.5, 0.5)", "distance_to_the_next_conduction_band_eV": 0.0, "hole_mass_mₑ": 4.3, "hole_masses_by_direction_mₑ": {"along c": 3.0, "along b": 3.6, "along a": 11}, "hole_density_of_states_mass_mₑ": 4.5, "effective_density_of_valence_states_at_300_K_per_cm3": 2.4e+20, "valence_top_at": "Γ", "distance_to_the_next_valence_band_eV": 0.37}, "structure": {"cell": {"a": 3.847, "b": 6.366, "c": 7.385}, "sites": [["Li", "2a", 0, 0, 0], ["Ti", "2c", 0.5, 0.5, 0], ["F", "2d", 0.5, 0, 0.5], ["F", "4h", 0, 0.289, 0.5], ["F", "4i", 0, 0, 0.2508]], "relaxed_in": "r²SCAN", "starting_structure": "a calculated one from the Alexandria database"}, "ground_state": {"method": "r²SCAN", "program": "dft", "energy_above_hull_meV_per_atom": 34, "magnetic_order": "none"}, "notes_on_the_results": {"notes": ["The remaining notes are on the crystal's structure and ground state.", "Another structure of this formula, one from Alexandria in space group C2/c, lies 22 meV per atom below the crystal."], "on_the_method": {"known_error": "We have no test on bands as narrow as its electrons' and holes', whose masses depend strongly on the functional, and whose real carriers often hop as small polarons."}}, "run_times": {"this_property": ["r²SCAN single point with band energies, 4 runs (7 atoms, 96 k-points): from 8 s (bands at 106 k-points) to 12 s (bands at 320 k-points) on 4 vCPUs (Intel Xeon), summing to 42 s.", "BoltzTraP2, band interpolation and Boltzmann transport (7 atoms, 4 bands, 327 irreducible k-points): 6 s on 4 vCPUs (AMD EPYC).", "Together these used 3.2 vCPU-minutes."]}}